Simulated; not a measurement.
{"formula": "BiGaO3", "space_group": "Pnma", "property": "refractive index and optical absorption", "method": {"name": "r²SCAN by independent particles, moved to HSE06's gap, without excitons, local fields, phonons or spin–orbit coupling", "program": "dft", "known_error": "In our tests on 54 crystals with direct gaps over 1.2 eV, it missed the refractive index measured below the gap by 3% on average, while Abbe numbers were about a quarter too high, and absorption near the edge was often only half the measured."}, "notes": ["If p, d or f levels of Bi form a band edge, spin–orbit coupling mixes them, which can brighten a weak or forbidden transition, though not one that parity forbids.", "The onsets share the error of HSE06's gap. In our tests on 56 compounds of Tl, Pb or Bi, HSE06 without spin–orbit coupling missed the measured gap by 0.5 eV on average, and was usually too wide.", "Coordinates of k are in the reciprocal axes of the conventional cell.", "The remaining notes are on the crystal's structure and ground state.", "With spin–orbit coupling a gap in r²SCAN is usually too narrow, so it needn't be nearer the real one than the gap without."], "caution": "Some of these results are doubtful; see the notes after them.", "structure": {"cell": {"a": 5.574, "b": 7.742, "c": 5.408}, "sites": [["Bi", "4c", 0.0472, 0.25, 0.493], ["Ga", "4a", 0, 0, 0], ["O", "4c", 0.4769, 0.25, 0.5863], ["O", "8d", 0.2038, 0.5417, 0.7005]], "relaxed_in": "r²SCAN", "starting_structure": "a calculated one from the Open Quantum Materials Database"}, "values": {"refractive_index_at_long_wavelengths": 2.41, "electronic_permittivity": 5.8, "refractive_index_at_589_nm": 2.5, "refractive_index_at_589_nm_by_polarisation": {"along a": 2.48, "along b": 2.52, "along c": 2.52}, "birefringence_at_long_wavelengths": 0.039, "birefringence_at_589_nm": 0.044, "abbe_number": 20, "onset_of_direct_absorption_at_1_per_μm_eV": 4.32, "onset_above_band_gap_eV": 0.32, "onset_of_direct_absorption_at_10_per_μm_eV": 4.38, "direct_absorption_at_589_nm_per_μm": 0, "efficiency_of_an_ideal_solar_cell_0.5_μm_thick_by_direct_absorption_percent": 0.0}, "ground_state": {"method": "r²SCAN", "program": "dft", "energy_above_hull_meV_per_atom": 74, "magnetic_order": "none"}, "notes_on_the_results": {"notes": ["Every transition is moved up by 0.66 eV, which makes the least direct gap 4.27 eV, as in HSE06. The band gap in HSE06 is 4.00 eV, and without phonons nothing is absorbed between the two.", "The transition across r²SCAN's least direct gap, at a point near k = (0.41, 0, 0.27), is weak: its Kane energy 2|p|²/m is 0.23 eV, as a mean over polarisations (0.17 along a, 0.00 along b and 0.52 along c). The first transition at that point whose mean Kane energy is 1 eV or more lies 0.97 eV higher.", "The polarisations' onsets lie close together: their spread, from where one reaches 1 per μm to where all do, is 0.05 eV.", "Up to 11 eV, the mean ε₂, smoothed by 0.1 eV, has peaks of 6.9 at 5.1 eV and 11 at 6.1 eV.", "Spin–orbit coupling, which is left out, narrows the least direct gap by 0.69 eV, and may move the onsets by as much.", "The remaining notes are on the crystal's structure and ground state.", "Another structure of this formula, a measured one (COD 4002370) in space group Pcca, lies 59 meV per atom below the crystal.", "Without spin–orbit coupling, a wide gap in r²SCAN of an oxide of Bi is typically within about 10% of the measured edge of absorption."]}, "run_times": {"this_property": ["HSE06 single point with band energies (20 atoms, 24 k-points, bands at 8 k-points): 21 s on 16 vCPUs (AMD EPYC).", "r²SCAN single point with independent-particle optics (20 atoms, 72 k-points, 36-point k-mesh for the optics, 146 bands, k·p interpolation between the k-points): 64 s on 4 vCPUs (AMD EPYC).", "r²SCAN single point with independent-particle optics (20 atoms, 72 k-points, 1 k-point for the optics, 33 empty bands): 19 s on 4 vCPUs (AMD EPYC).", "Together these used 11 vCPU-minutes."]}}